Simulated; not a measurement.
{"formula": "TlGdOSe", "space_group": "P4/nmm", "property": "refractive index and optical absorption", "method": {"name": "r²SCAN+rVV10 by independent particles, moved to HSE06's gap, without excitons, local fields, phonons or spin–orbit coupling", "program": "dft", "known_error": "We have no test on magnets, and in our tests on 54 other crystals with direct gaps over 1.2 eV, it missed the refractive index measured below the gap by 3% on average."}, "notes": ["In a magnet one shift for all transitions is crude, and those within an ion's own shell, which colour many such crystals, are missing. Local fields would lower the index and the absorption most for light polarised perpendicular to its layers. In our tests on four layered semiconductors, that index less the one within the layers was 0.2 to 0.6 too high, so a large birefringence may be half the real one, and a small one many times too small or of the wrong sign. With Tl, spin–orbit coupling could lower the edge by anything from almost nothing to about 1.2 eV, and no value from this spectrum is corrected for that. If p, d or f levels of Tl form a band edge, spin–orbit coupling mixes them, which can brighten a weak or forbidden transition, though not one that parity forbids, and can shrink the spread between polarisations. r²SCAN+rVV10 misplaces the f levels of Gd, so the transitions from or to them are unreliable.", "Spin–orbit coupling, which is left out, may change the gap and this spectrum.", "The onsets share the error of HSE06's gap. In our tests on 56 compounds of Tl, Pb or Bi, HSE06 without spin–orbit coupling missed the measured gap by 0.5 eV on average, and was usually too wide.", "The remaining notes are on the crystal's structure and ground state.", "Without spin–orbit coupling, a narrow gap in r²SCAN+rVV10 of a compound of Sb, Te, Hg or Tl can be too wide as well as too narrow.", "r²SCAN+rVV10 can choose the wrong magnetic order, or give one to a crystal that really has none."], "caution": "Some of these results are doubtful; see the notes after them.", "values": {"refractive_index_at_long_wavelengths": 2.99, "electronic_permittivity": 8.97, "refractive_index_at_589_nm": 3.64, "refractive_index_at_589_nm_by_polarisation": {"across c": 3.79, "along c": 3.34}, "birefringence_at_long_wavelengths": 0.162, "birefringence_at_589_nm": 0.449, "abbe_number": null, "onset_of_direct_absorption_at_1_per_μm_eV": 1.89, "onset_above_band_gap_eV": 0.62, "onset_of_direct_absorption_at_10_per_μm_eV": 2.46, "direct_absorption_at_589_nm_per_μm": 4.6, "efficiency_of_an_ideal_solar_cell_0.5_μm_thick_by_direct_absorption_percent": 17.1}, "structure": {"origin_choice": 2, "cell": {"a": 3.841, "c": 12.041}, "sites": [["Tl", "2c", 0.25, 0.25, 0.3902], ["Gd", "2c", 0.25, 0.25, 0.097], ["O", "2a", 0.75, 0.25, 0], ["Se", "2c", 0.25, 0.25, 0.751]], "relaxed_in": "r²SCAN+rVV10", "starting_structure": "a calculated one from the Open Quantum Materials Database"}, "ground_state": {"method": "r²SCAN+rVV10", "program": "dft", "energy_above_hull_meV_per_atom": 41, "magnetic_order": "antiferromagnetic"}, "notes_on_the_results": {"notes": ["Every transition is moved up by 0.22 eV, which makes the least direct gap 1.63 eV, as in HSE06. The band gap in HSE06 is 1.27 eV, and without phonons nothing is absorbed between the two.", "The transition across r²SCAN+rVV10's least direct gap, at Γ, is weak: its Kane energy 2|p|²/m is 0.48 eV, as a mean over polarisations (0.00 across c and 1.4 along c). The first transition at that point whose mean Kane energy is 1 eV or more lies 0.38 eV higher.", "Some polarisation reaches 1 per μm at 1.69 eV, and at 2.01 eV all of them do, a spread of 0.32 eV. By axis, it is first reached at 2.01 eV across c and 1.69 eV along c.", "Up to 9 eV, the mean ε₂, smoothed by 0.1 eV, has peaks of 20 at 3.7 eV, 7.6 at 5.6 eV and 4.6 at 8.1 eV.", "Light of 589 nm lies above the direct gap, so the index there is the real part of a complex one, which we haven't tested and which can change fast with the wavelength. The mean index rises by 0.6706 from 656 to 486 nm, for an Abbe number of 3.9, which doesn't count, since the crystal absorbs at or near those wavelengths.", "Sunlight (AM1.5G) offers 36.7 mA/cm² above the band gap of 1.27 eV, of which a film 500 nm thick on a mirror, with no reflection at its front, absorbs 19.4 by direct transitions. With only the radiative loss of a perfect absorber with that gap, a film's efficiency would be 17.1%. With so indirect a gap a real film also absorbs with a phonon's help, as silicon does, and could be far more efficient.", "The remaining notes are on the crystal's structure and ground state.", "The crystal's relaxation began in space group C2 with 8 atoms in the primitive cell, and ended within 0.03 Å of the higher symmetry of space group P4/nmm."]}, "run_times": {"this_property": ["HSE06 single point with band energies (8 atoms, 36 k-points, bands at 7 k-points, spin-polarised): 77 s on 16 vCPUs (Intel Xeon).", "PBEsol+U single point (8 atoms, 16 k-points, spin-polarised): 14 s on 4 vCPUs (Intel Xeon).", "HSE06 single point (8 atoms, 36 k-points, spin-polarised): 60 s on 16 vCPUs (Intel Xeon).", "r²SCAN+rVV10 single point with independent-particle optics, 2 runs (8 atoms, 196 k-points, spin-polarised): 54 s (1 k-point for the optics, 37 empty bands) and 18 min (58 empty bands, k·p interpolation between the k-points) on 16 vCPUs.", "Together these used 5.6 vCPU-hours."]}}